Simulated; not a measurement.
{"formula": "Rb2K3NaBr6", "space_group": "C2/m", "property": "band gap", "method": {"name": "HSE06, without phonons or spin–orbit coupling, but for the values that name the coupling", "program": "dft"}, "notes": ["The change that spin–orbit coupling makes to the gap is from HSE06 made self-consistent with it."], "values": {"band_gap_eV": 5.48, "gap_type": "direct", "valence_top_at": "Γ", "conduction_bottom_at": "Γ", "least_direct_gap_eV": 5.48, "band_gap_with_spin_orbit_eV": 5.32, "least_direct_gap_with_spin_orbit_eV": 5.32}, "structure": {"cell": {"a": 8.054, "b": 13.931, "c": 7.993, "beta": 109.68}, "sites": [["Rb", "4g", 0, 0.1657, 0], ["K", "2c", 0, 0, 0.5], ["K", "4h", 0, 0.3291, 0.5], ["Na", "2b", 0, 0.5, 0], ["Br", "4i", 0.2748, 0, 0.248], ["Br", "8j", 0.2388, 0.3441, 0.2495]], "relaxed_in": "r²SCAN+rVV10", "starting_structure": "a calculated one from the Alexandria database"}, "ground_state": {"method": "r²SCAN+rVV10", "program": "dft", "energy_above_hull_meV_per_atom": 21, "band_gap_eV": 4.85, "magnetic_order": "none"}, "notes_on_the_results": {"on_the_method": {"known_error": "In our tests on ten ionic halides to which it gave 4 to 6 eV, HSE06 was 1.1 to 2.6 eV narrower than the measured band gap."}}, "run_times": {"this_property": ["HSE06 single point with band energies, 2 runs (12 atoms): 16 s (12 k-points, bands at 3 k-points) and 18 s (18 k-points, bands at 4 k-points) on 16 vCPUs (Intel Xeon).", "r²SCAN+SOC single point with band energies (12 atoms, 20 k-points, with a search for the band edges over many further k-points): 13 s on 16 vCPUs (Intel Xeon).", "HSE06+SOC single point (12 atoms, 12 k-points): 66 s on 16 vCPUs (Intel Xeon).", "r²SCAN single point, 2 runs (12 atoms): 9 s (3×3×3 k-mesh) and 26 s (96 k-points) on 4 vCPUs (Intel Xeon).", "r²SCAN single point with band energies (12 atoms, 3×3×3 k-mesh, bands at 80 k-points): 23 s on 16 vCPUs (Intel Xeon).", "r²SCAN single point with band energies (12 atoms, 3×3×3 k-mesh, bands at 5 k-points): 12 s on 4 vCPUs (Intel Xeon).", "Together these used 39 vCPU-minutes."]}}